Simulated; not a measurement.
{"formula": "VWO4", "space_group": "Pbcn", "property": "orbital make-up of the electronic states", "method": {"name": "r²SCAN+U (U = 1 eV on V and 3 eV on W), with Löwdin's projections of the states", "program": "our DFT code", "known_error": "In our tests on eleven compounds of Cr to Ni, VASP's U, which acts on other orbitals than our DFT code's, gave the d states 1 to 9 points more of the valence edge, in one made the lowest empty state another band's, and moved the d states' centre up by up to 0.4 eV and the anion's p down by up to 0.6 in the five where those were compared, while another choice of orbitals often changes a share by 10 to 60% of itself."}, "notes": ["Our DFT code projects the states on free atoms' orbitals, made orthogonal by Löwdin's method, and our own script averages over energy, so counts and shares are approximate.", "A shell's centre is the mean energy of the middle 80% of its filled states, over all its element's atoms, and its marks are the means around their 10% and 90% points. Its count includes its share of the bonds, so a formally empty shell has one too.", "What a shell has below the lowest energy that is counted, as in the 2s bands of N, O and F, is left out, so its count can be short.", "Energies are from the Fermi level, and states are counted down to −12 eV. A shell may have gaps between its marks, so its centre is a mean and needn't be a level. Weight in a distant band can pull a mark far out, and the centre too.", "The U lowers the filled states of the shell that it acts on and raises the empty ones, so these figures depend on its size.", "Densities of states are of both spins, and are converged to about 5%, except beside narrow peaks and in dips. Those at the Fermi level are averaged over about 0.1 eV, so beside a steep edge they take in its tail.", "The rest of the states lies in shells that aren't named, such as most elements' outer s, or in no orbital, as between the atoms. Most metals' empty p shells aren't projected on, so their neighbours' counts and shares take in part of that weight.", "These states are calculated without spin–orbit coupling, which would split W 5d.", "The remaining notes are on the crystal's structure and ground state.", "The magnetic orders were compared without spin–orbit coupling, which is strong on W, and can change which is lowest.", "r²SCAN+U can choose the wrong magnetic order, or give one to a crystal that really has none."], "caution": "The crystal's structure or ground state is in some doubt; see the notes after the results.", "values": {"filled_shells": {"V 3d": {"electrons_per_atom": 3.1, "centre_eV": -2.97, "lower_mark_eV": -7.0, "upper_mark_eV": -0.5}, "W 5d": {"electrons_per_atom": 3.2, "centre_eV": -5.55, "lower_mark_eV": -8.0, "upper_mark_eV": -0.7}, "O 2p": {"electrons_per_atom": 4.9, "centre_eV": -5.21, "lower_mark_eV": -7.7, "upper_mark_eV": -3.1}}, "states_at_the_fermi_level_per_eV_per_atom": 0.057, "mean_states_per_eV_per_atom_in_ranges_from_the_fermi_level": {"−1.5 to 0 eV": 0.33, "−0.3 to 0 eV": 0.14, "0 to 0.3 eV": 0.048, "0 to 1.5 eV": 0.27}, "shares_at_the_fermi_level_percent": {"V 3d": 41, "W 5d": 31, "O 2p": 27, "the rest": 1}, "states_at_the_fermi_level_per_eV_per_atom_of_its_element": {"V 3d": 0.14, "W 5d": 0.11, "O 2p": 0.023}}, "structure": {"cell": {"a": 4.505, "b": 11.538, "c": 4.902}, "sites": [["V", "4c", 0, 0.0633, 0.25], ["W", "4c", 0, 0.322, 0.25], ["O", "8d", 0.232, 0.1918, 0.0752], ["O", "8d", 0.247, 0.0658, 0.5804]], "relaxed_in": "r²SCAN+U (U = 1 eV on V and 3 eV on W)", "starting_structure": "a calculated one from the Materials Project"}, "ground_state": {"method": "r²SCAN+U", "program": "our DFT code", "energy_above_hull_meV_per_atom": 51, "magnetic_order": "ferromagnetic"}, "notes_on_the_results": {"notes": ["Within 1.5 eV of the Fermi level the density of states, per eV and atom and averaged over about 0.1 eV, is highest (0.59) at the upper end of that range. Within 1.5 eV of the Fermi level it is lowest (0.049) at +0.05 eV.", "The remaining notes are on the crystal's structure and ground state.", "The crystal lies 51 meV per atom above another structure of this formula, one built by analogy with a form of CrWO₄, in space group Cmmm.", "The electrons with a U may settle in several states, and this is the lowest that a search found in this cell.", "The crystal comes out as a metal with its U, which suits insulators: a U favours moments, and an order of charges or orbitals that would open a gap can be missed."]}, "run_times": {"this_property": ["Our DFT code, r²SCAN+U single point with density of states (24 atoms, 168 k-points, 1,260-point k-mesh for the density of states, spin-polarised): 2.0 min on 16 vCPUs (AMD EPYC)."]}}